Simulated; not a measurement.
{"material": "amorphous SiO₂/largely crystalline HfO₂ with an oxide layer of Zr", "family": "dipole layers between amorphous silica and largely crystalline hafnia", "design": {"dopant": "Zr", "codopant": null, "share": 50}, "added_cations_1e14_per_cm2": {"Zr": 7.26}, "method": "Learned potentials made this structure. NEP89 quenched the two films, and PET-MAD relaxed them, and then, with every mass set to 25 u, melted the middle of the stack at 5000 K, held it at 3200 K for 4.5 ps, cooled it to 1400 K in 9 ps and then to 100 K, and relaxed it. r²SCAN at 500 eV (PAW, Γ point, dipole correction) then relaxed it for up to 12 steps, towards 0.12 eV/Å. Atoms tagged 0 stayed where the potentials put them, and those tagged 2 moved as one body. The undoped stacks' and crystalline oxides' values were calculated beforehand in the DFT code, with the same PAW files. A threshold shift is the vacuum step of a blank, which is the same stack with a layer of HfO₂, less this stack's.", "check_against_measurements": "This method missed its check: for six elements, differences between mean shifts were 0.32 V off, where 0.25 was allowed and predicting no change gives 0.44. That supports a large change's direction, and not its size. The other quantities are unchecked. No measured shift was compared for Zr.", "limits": "There is no silicon channel, gate metal or fixed charge, and the layer was put at the interface by hand. The potentials have no explicit long-range electrostatics. PET-MAD's energies favour large dipoles more than r²SCAN's do, so it probably exaggerates differences between layers. The slab's free faces can set its gap. The melt's height is fixed by an assumed volume for each oxide, which the added thickness mostly repeats.", "note": "This is one small glass. Its step scatters from glass to glass by 0.6 to 1.2 V, depending on the layer, so only the mean of many is a prediction. A state's shares are as the DFT code divides it among the atoms, and another division would give other shares.", "zero_of_the_shifts": "The blank only adds HfO₂ to HfO₂, which should shift nothing, yet its vacuum step lies 0.26 ± 0.05 V from that of the stack with no layer, for an unknown cause. So the zero of these shifts is unsure by about that much, and those from the blank were mostly more negative than the measured ones. This layer's mean shift is negative from the blank and positive from the stack with no layer, so the calculation doesn't show which way it moves a threshold.", "threshold_shift_of_all_cells_V": {"mean": -0.075, "standard_error": 0.065, "cells": 125, "mean_from_the_stack_with_no_layer": 0.199}, "r2SCAN": {"vacuum_step_hafnia_less_silica_eV": -1.587, "slab_gap_eV": 3.898, "highest_filled_state_shares": {"O": 0.95, "Si": 0.02, "Hf": 0.01, "Zr": 0.02}, "lowest_empty_state_shares": {"O": 0.46, "Si": 0.0, "Hf": 0.52, "Zr": 0.02}, "threshold_shift_V": -0.115, "largest_force_left_eV_per_angstrom": 0.111, "dopants": {"Zr": {"effective_coordination_number": 4.82, "oxygen_bond_angstrom": 2.048, "share_of_its_oxygens_on_Si": 0.26, "share_of_its_oxygens_on_Hf": 0.58}}, "Si_O_Si_bridges": 43, "oxygens_on_one_Si": 10, "O_O_bonds": 0}, "structure_from_the_learned_potentials": {"cell_angstrom": [10.5, 10.5, 29.0], "elements": "O O O O O Si Si Si Si O Si Si O O O O O O O O Si Si O O Si Si O O O O Si O O Si Si O O Si O O Si Si Si Si O Si O O O O O O Si Si O O O Si O O O O O Si O O O O O Si O O Hf O Hf Hf Hf Hf O O O O O O O O O O O Hf O O O O O O O O O O O O O O Hf Hf Hf O O O O O Hf Hf Hf O O O O O Hf Hf Hf Hf Hf Hf O Hf O Hf Hf O O O O O Hf Hf O O Hf O O O Zr Zr O O Zr O O O Zr O Zr O O O O O O Zr Zr O O O O Zr", "tags": "011010011110010011100101011000111100001111111011100001110000000000111001221111211121211221222121121212211212212121211212122122221122111121222112111111111111111111111111", "positions_angstrom": [[1.5, 6.109, 8.601], [0.988, 3.222, 11.564], [0.483, 10.018, 12.044], [9.453, 1.032, 5.274], [8.084, 7.135, 15.641], [4.208, 8.184, 6.28], [9.647, 2.476, 6.069], [0.621, 4.248, 12.788], [0.82, 8.506, 11.557], [3.923, 9.588, 10.668], [7.199, 3.77, 9.439], [3.072, 6.487, 8.468], [7.533, 4.379, 7.971], [9.786, 5.101, 12.381], [8.498, 3.562, 5.656], [2.8, 2.696, 7.594], [2.292, 1.542, 9.965], [7.69, 2.252, 9.696], [3.959, 4.357, 18.908], [9.347, 2.106, 7.633], [7.524, 4.675, 6.384], [8.812, 5.742, 11.241], [7.769, 8.031, 7.713], [3.664, 3.241, 11.41], [6.704, 9.218, 7.743], [0.199, 7.024, 8.989], [5.128, 7.693, 11.868], [3.265, 4.152, 5.509], [8.193, 6.123, 6.0], [9.105, 8.671, 5.473], [2.343, 2.326, 11.414], [5.398, 5.108, 12.062], [9.022, 0.247, 9.783], [3.063, 1.467, 14.344], [9.963, 10.041, 5.786], [0.976, 9.902, 5.266], [5.645, 8.907, 6.558], [2.952, 1.328, 8.458], [6.317, 0.322, 10.821], [2.388, 1.498, 12.849], [6.071, 6.51, 12.466], [3.75, 8.007, 11.092], [7.852, 0.978, 10.673], [5.229, 3.64, 11.423], [9.607, 6.304, 9.942], [2.338, 2.895, 6.037], [0.216, 3.502, 14.157], [3.627, 6.87, 9.943], [7.97, 4.55, 10.595], [3.351, 7.867, 7.633], [0.69, 3.065, 5.905], [9.98, 10.101, 7.408], [4.397, 5.188, 6.148], [5.119, 10.255, 9.829], [5.867, 9.042, 9.094], [7.632, 1.354, 14.92], [5.934, 4.643, 5.944], [2.359, 10.478, 5.882], [3.961, 5.355, 7.716], [3.424, 9.337, 5.46], [2.252, 0.192, 7.514], [2.692, 1.472, 5.287], [4.458, 0.77, 8.722], [8.807, 7.499, 6.606], [10.143, 7.243, 7.47], [4.354, 6.725, 5.533], [2.354, 8.049, 11.921], [7.658, 6.65, 11.993], [5.631, 3.77, 9.829], [9.003, 0.622, 8.19], [7.481, 0.161, 7.76], [10.284, 7.603, 12.435], [3.966, 5.043, 23.305], [5.116, 3.292, 23.729], [9.342, 8.86, 18.839], [5.416, 0.947, 18.59], [7.446, 9.042, 16.043], [9.769, 7.422, 14.364], [10.366, 3.302, 23.733], [1.594, 10.222, 20.106], [1.403, 4.141, 17.473], [1.326, 3.354, 20.119], [2.674, 3.3, 23.68], [9.394, 6.283, 19.206], [5.436, 5.043, 21.916], [9.289, 3.63, 19.448], [0.96, 1.236, 17.574], [5.435, 8.545, 21.913], [10.362, 10.301, 23.728], [4.227, 9.16, 15.692], [7.92, 10.299, 23.679], [7.962, 8.549, 21.722], [5.437, 1.546, 21.911], [9.282, 9.629, 16.919], [2.671, 10.296, 23.676], [9.474, 0.152, 19.599], [6.978, 4.894, 17.593], [2.715, 1.552, 21.721], [4.029, 5.168, 15.978], [2.713, 8.55, 21.716], [6.716, 4.169, 14.989], [5.113, 10.295, 23.726], [5.11, 6.793, 23.728], [3.941, 7.2, 18.845], [5.638, 8.331, 18.71], [1.301, 10.302, 22.203], [1.778, 1.543, 19.373], [7.964, 5.048, 21.724], [10.362, 6.798, 23.729], [0.452, 8.961, 14.763], [7.919, 6.802, 23.679], [7.569, 8.305, 18.181], [6.554, 3.296, 22.204], [8.3, 1.741, 19.7], [1.304, 3.302, 22.205], [6.649, 0.151, 20.02], [0.681, 8.532, 18.176], [7.966, 1.551, 21.722], [6.139, 6.544, 20.016], [7.923, 3.299, 23.68], [4.015, 5.715, 20.134], [3.963, 8.544, 23.302], [9.214, 8.548, 23.307], [7.71, 5.04, 19.413], [6.55, 6.795, 22.204], [9.217, 5.048, 23.308], [2.669, 6.8, 23.672], [3.969, 1.545, 23.304], [1.762, 6.534, 19.975], [0.94, 9.929, 16.47], [6.552, 10.297, 22.203], [0.185, 8.55, 21.917], [2.797, 9.207, 17.241], [7.355, 1.581, 18.01], [5.523, 7.714, 16.696], [3.518, 1.785, 18.617], [9.217, 1.551, 23.308], [2.471, 8.596, 19.221], [0.187, 1.554, 21.917], [2.714, 5.045, 21.719], [1.299, 6.799, 22.2], [2.593, 2.657, 15.404], [0.151, 0.96, 15.149], [0.185, 5.049, 21.915], [3.641, 3.518, 17.082], [0.446, 4.942, 19.134], [0.643, 6.331, 15.314], [3.335, 7.739, 14.707], [0.419, 2.819, 16.018], [6.13, 2.565, 12.212], [0.667, 8.286, 9.925], [8.508, 9.23, 14.205], [9.827, 0.068, 13.561], [1.944, 5.156, 13.083], [6.291, 5.88, 15.809], [2.756, 0.068, 15.14], [5.905, 9.673, 14.64], [5.719, 10.037, 17.233], [9.196, 3.302, 16.694], [5.97, 6.688, 14.042], [5.29, 2.473, 16.978], [7.308, 2.841, 16.298], [6.389, 0.971, 13.469], [4.649, 1.548, 14.18], [4.296, 9.691, 19.375], [8.332, 0.918, 12.232], [6.761, 3.308, 20.115], [2.507, 6.012, 14.781]]}, "structure_after_r2SCAN": {"cell_angstrom": [10.5, 10.5, 29.0], "elements": "O O O O O Si Si Si Si O Si Si O O O O O O O O Si Si O O Si Si O O O O Si O O Si Si O O Si O O Si Si Si Si O Si O O O O O O Si Si O O O Si O O O O O Si O O O O O Si O O Hf O Hf Hf Hf Hf O O O O O O O O O O O Hf O O O O O O O O O O O O O O Hf Hf Hf O O O O O Hf Hf Hf O O O O O Hf Hf Hf Hf Hf Hf O Hf O Hf Hf O O O O O Hf Hf O O Hf O O O Zr Zr O O Zr O O O Zr O Zr O O O O O O Zr Zr O O O O Zr", "tags": "011010011110010011100101011000111100001111111011100001110000000000111001221111211121211221222121121212211212212121211212122122221122111121222112111111111111111111111111", "positions_angstrom": [[1.5, 6.109, 8.601], [0.909, 3.408, 11.357], [0.508, 10.157, 11.86], [9.453, 1.032, 5.274], [8.039, 7.297, 15.473], [4.208, 8.184, 6.28], [9.647, 2.476, 6.069], [0.581, 4.408, 12.614], [0.78, 8.619, 11.434], [3.82, 9.625, 10.568], [7.166, 3.801, 9.423], [3.072, 6.487, 8.468], [7.533, 4.379, 7.971], [9.724, 5.283, 12.338], [8.498, 3.562, 5.656], [2.8, 2.696, 7.594], [2.246, 1.584, 9.915], [7.585, 2.256, 9.625], [4.012, 4.57, 18.642], [9.347, 2.106, 7.633], [7.524, 4.675, 6.384], [8.75, 5.816, 11.144], [7.769, 8.031, 7.713], [3.572, 3.407, 11.261], [6.704, 9.218, 7.743], [0.21, 7.037, 8.96], [5.085, 7.837, 11.754], [3.265, 4.152, 5.509], [8.193, 6.123, 6.0], [9.105, 8.671, 5.473], [2.256, 2.488, 11.273], [5.317, 5.246, 11.952], [8.993, 0.276, 9.782], [2.993, 1.618, 14.16], [9.963, 10.041, 5.786], [0.976, 9.902, 5.266], [5.645, 8.907, 6.558], [2.952, 1.328, 8.458], [6.272, 0.336, 10.831], [2.274, 1.679, 12.702], [6.024, 6.645, 12.309], [3.672, 8.06, 11.028], [7.798, 1.016, 10.616], [5.139, 3.779, 11.311], [9.585, 6.329, 9.869], [2.338, 2.895, 6.037], [0.22, 3.621, 13.957], [3.603, 6.864, 9.942], [7.974, 4.533, 10.586], [3.351, 7.867, 7.633], [0.69, 3.065, 5.905], [9.98, 10.101, 7.408], [4.397, 5.188, 6.148], [5.092, 10.248, 9.818], [5.876, 9.048, 9.104], [7.529, 1.456, 14.785], [5.934, 4.643, 5.944], [2.359, 10.478, 5.882], [3.961, 5.355, 7.716], [3.424, 9.337, 5.46], [2.252, 0.192, 7.514], [2.692, 1.472, 5.287], [4.458, 0.77, 8.722], [8.807, 7.499, 6.606], [10.143, 7.243, 7.47], [4.354, 6.725, 5.533], [2.278, 8.094, 11.85], [7.581, 6.768, 11.779], [5.592, 3.894, 9.737], [9.003, 0.622, 8.19], [7.481, 0.161, 7.76], [10.179, 7.779, 12.281], [3.942, 5.272, 22.999], [5.092, 3.521, 23.424], [9.288, 9.069, 18.58], [5.38, 1.154, 18.304], [7.396, 9.237, 15.807], [9.694, 7.537, 14.203], [10.342, 3.531, 23.428], [1.578, 10.456, 19.818], [1.398, 4.326, 17.214], [1.317, 3.596, 19.832], [2.65, 3.529, 23.375], [9.353, 6.495, 18.91], [5.412, 5.272, 21.61], [9.27, 3.849, 19.168], [0.921, 1.421, 17.336], [5.411, 8.774, 21.608], [10.338, 10.53, 23.423], [4.168, 9.323, 15.434], [7.896, 10.528, 23.373], [7.938, 8.778, 21.416], [5.413, 1.776, 21.605], [9.233, 9.823, 16.682], [2.647, 10.526, 23.37], [9.453, 0.361, 19.351], [6.95, 5.046, 17.338], [2.691, 1.781, 21.416], [4.012, 5.357, 15.748], [2.689, 8.78, 21.411], [6.666, 4.362, 14.743], [5.089, 10.525, 23.42], [5.086, 7.023, 23.423], [3.907, 7.417, 18.592], [5.589, 8.553, 18.444], [1.277, 10.531, 21.898], [1.751, 1.773, 19.109], [7.94, 5.277, 21.418], [10.338, 7.027, 23.424], [0.39, 9.086, 14.574], [7.895, 7.031, 23.374], [7.514, 8.514, 17.933], [6.53, 3.525, 21.898], [8.286, 1.955, 19.402], [1.28, 3.531, 21.9], [6.624, 0.38, 19.738], [0.636, 8.74, 17.941], [7.942, 1.78, 21.417], [6.125, 6.753, 19.722], [7.899, 3.528, 23.375], [4.003, 5.926, 19.851], [3.939, 8.774, 22.996], [9.19, 8.778, 23.001], [7.687, 5.252, 19.14], [6.526, 7.024, 21.899], [9.193, 5.277, 23.002], [2.645, 7.03, 23.366], [3.945, 1.774, 22.999], [1.713, 6.748, 19.682], [0.895, 10.097, 16.238], [6.528, 10.526, 21.898], [0.161, 8.78, 21.611], [2.763, 9.376, 16.993], [7.328, 1.767, 17.735], [5.457, 7.906, 16.456], [3.483, 2.004, 18.343], [9.193, 1.78, 23.002], [2.434, 8.81, 18.954], [0.163, 1.783, 21.612], [2.69, 5.274, 21.414], [1.275, 7.028, 21.895], [2.56, 2.811, 15.214], [0.096, 1.116, 14.934], [0.161, 5.279, 21.609], [3.621, 3.704, 16.836], [0.417, 5.168, 18.84], [0.605, 6.474, 15.13], [3.288, 7.891, 14.474], [0.391, 2.972, 15.816], [6.031, 2.688, 12.076], [0.655, 8.347, 9.817], [8.462, 9.356, 14.009], [9.833, 0.16, 13.372], [1.902, 5.32, 12.874], [6.232, 6.05, 15.616], [2.659, 0.211, 14.918], [5.849, 9.793, 14.377], [5.678, 10.231, 16.956], [9.165, 3.498, 16.44], [5.972, 6.882, 13.872], [5.259, 2.655, 16.707], [7.279, 3.038, 16.047], [6.32, 1.075, 13.3], [4.573, 1.656, 14.003], [4.263, 9.925, 19.099], [8.291, 1.056, 12.156], [6.737, 3.518, 19.821], [2.461, 6.169, 14.572]]}, "run_times": ["melt and quench of 2 cells with the learned potential PET-MAD, 64 runs (168 atoms): 2,068 to 5,684 s each on 4 vCPUs (AMD EPYC, Intel Xeon).", "r²SCAN relaxation, 127 runs (168 atoms): 86 to 1,013 s each on 16 vCPUs (AMD EPYC, Intel Xeon).", "HSE06 single point, 4 runs (168 atoms): 453 to 601 s each on 16 vCPUs (AMD EPYC)."]}